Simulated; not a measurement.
{"formula": "Ca6Ni5O15", "space_group": "P2_1", "property": "altermagnetism and spin splitting", "method": {"name": "r²SCAN+U (U = 2.4 eV on Ni)", "program": "dft", "known_error": "Its classing of a given order agreed with a second analysis for all 137 antiferromagnets in our tests, and r²SCAN overstated the largest splitting by 40% in the one metal that we set against photoemission (Yang et al., arXiv:2405.12575)."}, "notes": ["These values belong to the calculated collinear order, which may well not be the real one, and another order would have others.", "A mean splitting is over a k-mesh with points where symmetry allows no splitting, which in our tests made it typically 5% too low, and can hide most of a small one.", "The remaining notes are on the crystal's structure and ground state.", "In our tests on oxides, the gap in r²SCAN with a U missed measured ones by 0.5 eV on average, and was about as often too wide as too narrow.", "r²SCAN+U can choose the wrong magnetic order, or give one to a crystal that really has none.", "With a U, an order of the d orbitals can distort a crystal far more than it really does."], "caution": "The crystal's structure or ground state is in some doubt; see the notes after the results.", "structure": {"cell": {"a": 6.655, "b": 9.138, "c": 9.783, "beta": 95.17}, "sites": [["Ca", "2a", 0.001, 0, 0.2449], ["Ca", "2a", 0.1857, 0.3003, 0.099], ["Ca", "2a", 0.1928, 0.8047, 0.5918], ["Ca", "2a", 0.3554, 0.969, 0.9243], ["Ca", "2a", 0.3571, 0.475, 0.4283], ["Ca", "2a", 0.4953, 0.3386, 0.7556], ["Ni", "2a", 0.0004, 0.6485, 0.2513], ["Ni", "2a", 0.1976, 0.6427, 0.0511], ["Ni", "2a", 0.2028, 0.1513, 0.5512], ["Ni", "2a", 0.3989, 0.1534, 0.3499], ["Ni", "2a", 0.4034, 0.6446, 0.8533], ["O", "2a", 0.0738, 0.6216, 0.4395], ["O", "2a", 0.0766, 0.1215, 0.9356], ["O", "2a", 0.1517, 0.249, 0.3805], ["O", "2a", 0.1531, 0.7393, 0.8777], ["O", "2a", 0.1581, 0.2952, 0.679], ["O", "2a", 0.1644, 0.7903, 0.18], ["O", "2a", 0.2101, 0.5282, 0.2076], ["O", "2a", 0.2167, 0.0318, 0.7055], ["O", "2a", 0.2606, 0.4771, 0.9466], ["O", "2a", 0.2785, 0.9949, 0.4393], ["O", "2a", 0.3405, 0.0615, 0.1566], ["O", "2a", 0.3402, 0.5704, 0.6726], ["O", "2a", 0.4676, 0.7027, 0.0377], ["O", "2a", 0.473, 0.2139, 0.55], ["O", "2a", 0.4928, 0.3166, 0.2603]], "relaxed_in": "r²SCAN+U (U = 2.4 eV on Ni)", "starting_structure": "a guess, made by putting other elements into another crystal's structure, and relaxing or resizing it with learned potentials"}, "values": {"is_altermagnet": true, "largest_spin_moment_within_a_sphere_μB": 0.93, "wave_type": "d", "mean_splitting_in_the_top_1_eV_of_filled_states_eV": 0.005, "mean_splitting_in_the_bottom_1_eV_of_empty_states_eV": 0.005, "largest_splitting_in_those_filled_states_eV": 0.03, "is_clearly_below_other_sorts_of_order": false, "best_other_order_less_best_altermagnet_meV_per_magnetic_atom": -0.1}, "ground_state": {"method": "r²SCAN+U", "program": "dft", "energy_above_hull_meV_per_atom": 30, "magnetic_order": "antiferromagnetic", "kind_of_order_is_decided_in_this_method": false}, "notes_on_the_results": {"notes": ["In the calculated order, spins are opposed in all of the Ni4–Ni5 pairs at 2.48 Å. An element's sites are numbered as they come in the structure. The real crystal's pattern can be another.", "It is an altermagnet, of d-wave type. No translation or inversion takes one spin's atoms to the other's, but a twofold screw rotation does. So the two spins' bands are split, with a sign that changes across two surfaces through Γ. Of the orders that were searched, the best that isn't an altermagnet lies within 0.5 meV per magnetic atom of it, which is too close to rank. That compares the best order of each sort on the structure and k-points of the search's rougher runs, and so leaves out what each gains by relaxing. Some planes of its magnetic atoms lie 5.3 Å apart, and with the spins reversed in every other period across those it would be no altermagnet. With no atom moved, that order lies within 0.5 meV per magnetic atom of it, which is too close to rank. The energy that is given for the best other order counts that one too.", "The splittings leave out spin–orbit coupling, and are between each band and the same band of the other spin at its k-point. The largest splitting found in the top 1 eV of the filled states is 0.030 eV, between −0.82 and −0.79 eV from the valence top, at a point near k = (0.2, 0.33, 0). Bands are paired in order of energy, which understates a splitting where they cross. Here k is in the reciprocal axes of the conventional cell.", "Its class and wave type belong to the distorted crystal, and can be others in space group R32, with which the relaxation began.", "The remaining notes are on the crystal's structure and ground state.", "The crystal's relaxation began in space group R32 with 26 atoms in the primitive cell, and didn't keep that symmetry.", "Against the structure on which the magnetic orders were first compared, the lowest one's relaxation shifts atoms by up to 0.12 Å."]}, "run_times": {"this_property": ["r²SCAN+U single point, 2 runs (spin-polarised): 31 s (52 atoms, 16 k-points) and 43 s (104 atoms, 8 k-points) on 16 vCPUs (AMD EPYC)."]}}